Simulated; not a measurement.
{"film": "amorphous In–Ga–Zn oxide (In:Ga:Zn = 2:3:1)", "defect": "one added H", "method": "Plane-wave PAW DFT in VASP 6.6.1, with the potentials In_d, Ga_d_GW, Zn, O and H, at 450 eV, in a periodic amorphous cell of about 72 metal atoms, made self-consistent at the one k-point (¼, ¼, ¼). Each run begins with a rough one in PBEsol, which in a charged cell gives a BRMIX warning, as it starts from neutral atoms. Every run is a single point at a structure that r²SCAN relaxed in our DFT code, in a cell that a learned potential had quenched. A defect's structure is a minimum from a search about one site. It needn't be the lowest there, nor its charge the stable one. The cell has one defect for about 100 O, and a uniform background cancels any charge. Its O are matched to the perfect film's by the least movement, which also names any vacant site, and a distance from the defect is from the nearest of that site and its H. r²SCAN and LAK are meta-GGAs, and HSE06 is a screened hybrid. A quadrupole coupling, as NMR sees it, is C_Q = eQV_zz/h, where V_zz is the largest principal value in size of the electric field gradient at the nucleus, with the atoms at rest and no spin. η is that tensor's asymmetry, from 0 to 1, and near 1 the sign of C_Q means little. Q is 2.85783 for ²H, −25.58 for ¹⁷O, 772 for ¹¹⁵In, 107 for ⁷¹Ga and 122 for ⁶⁷Zn, in mb (Pyykkö, Mol. Phys. 116, 1328, 2018), the last good to 8%. The cores are frozen, so their polarisation is left out. The atoms described are any H, any hydroxyl's O, the nearest metal to any H on metal and, where electrons are trapped, the nearby metal or pair of metals whose spheres gain most s electrons in r²SCAN. Beside an H, those must also match the metals that hold the electrons in our DFT code. If that leaves no O or no metal, the most changed one is added, which is that within 4 Å whose 1s level the defect moves most, up or down. In, Ga and Zn count as bonded to O within 2.65, 2.35 and 2.5 Å, and to H within 2.45, 2.2 and 2.25, and H to O within 1.3.", "film's_making": "The film is modelled by 8 cubic, periodic and stoichiometric cells of 174 atoms, with no surface and no hydrogen of their own. A learned potential cooled each from a melt, at 10 K/ps from 1,900 to 700 K, at no pressure. r²SCAN relaxed the cells to zero pressure, though a cube keeps a shear stress of about 1 GPa, and aged them: it put a vacancy (neutral, and +2) or a proton at each O, or a hydride beside each metal atom, relaxed, undid that and relaxed again, and kept any form that was over 0.04 eV lower with no O–O or metal–metal bond. A wider search can still find lower ones. A sputtered or ALD film isn't made so, and its structure may differ.", "known_errors": "Against PySCF's r²SCAN with all electrons in 11 small molecules, the gradients at In, Ga and Zn were on average 10 to 12% too small with the usual potentials, and 2 to 4% with semicore ones, which free the next s and p shells. With either they were about 4% too small at O, and 3% too large at H. In four cells of amorphous InGaZnO₄, semicore potentials raised In's by 10%, Ga's by 9% and Zn's by 4%. No value here is corrected for that. In five defects' cells with the usual potentials, a cutoff of 600 eV or four k-points moved an element's in r²SCAN by under 1% on average. No larger cell was tried, and no second code has repeated a film.", "lab_check": "Against seven measured couplings of Zn, Ga and O in crystalline oxides and hydroxides, r²SCAN's median miss was 20%, which misses our bar of 15%, LAK's 20% and HSE06's 18%. r²SCAN's were 20 to 26% too small at three Ga, 43% at the one Zn, and up to 17% too large at three O. With semicore potentials, which we tried afterwards, its median miss was 18%. We found none at In or H, or in a film.", "series": "Quadrupole couplings: added H atoms in amorphous In–Ga–Zn oxide (In:Ga:Zn = 2:3:1)", "cell": {"name": "cell 4, site 97", "atoms_with_no_defect": "In24 Ga36 Zn12 O102", "side_Å": 13.04, "film's_density_g/cm³": 5.81}, "charge": "−1", "hydrogen_is": "a hydroxyl", "atoms_within_4_Å_of_the_defect_or_described_below,_by_their_numbers_in_this_cell,_xyz_in_Å": "H 174: 0.00 0.00 0.00; O 124: -0.55 -0.71 0.38; O 80: 1.03 1.12 -0.84; In 14: 2.42 0.63 0.68; Ga 37: -1.45 -0.65 2.09; O 152: 2.07 -1.57 0.49; In 2: -1.99 -1.65 -0.90; Ga 43: -0.10 2.59 -0.97; O 147: 1.12 1.76 1.84; O 120: -0.92 -0.71 -2.54; In 1: 1.05 0.03 -2.63; O 74: 0.17 -1.00 2.96; Ga 58: 1.13 -2.19 1.94; O 160: -1.91 1.22 2.19; Ga 45: -2.87 1.60 0.63; O 133: -3.21 0.50 -0.84; O 169: -2.82 -1.46 1.09; O 155: -1.74 2.91 -0.08; O 97: -0.91 2.12 -2.54; Zn 66: -0.44 2.66 2.44; O 129: -0.74 -3.43 -1.09; In 17: 3.70 -0.97 -2.61", "about_this_form": ["Its H is bonded as at charge +1, and metals nearby trap the two further electrons. Except in Ga-rich films with no In, such forms nearly always lie over their site's form at +1 in HSE06, even with the Fermi level at the conduction edge.", "The film doesn't go back once this defect is undone, so its changes include a lasting rearrangement."], "nuclei": [{"nucleus": "²H of atom 174", "is": "a hydroxyl's H", "neighbours_(and_how_many_O_each_metal_has)": "nearest O at 0.977 and 1.74 Å; its O has Ga at 1.93 Å (5 O), In at 2.14 Å (6 O)", "C_Q_MHz": {"r²SCAN": 0.245, "LAK": 0.244, "HSE06": 0.246}, "η": {"r²SCAN": 0.04, "LAK": 0.04, "HSE06": 0.04}}, {"nucleus": "¹⁷O of atom 124", "is": "a hydroxyl's O", "neighbours_(and_how_many_O_each_metal_has)": "Ga at 1.93 Å (5 O), In at 2.14 Å (6 O); H at 0.977 Å", "from_the_defect_Å": 0.98, "in_the_perfect_film": "Zn at 2.04 Å (4 O), In at 2.09 Å (5 O), In at 2.11 Å (5 O), In at 2.31 Å (6 O)", "moved_from_there_Å": 2.87, "in_the_perfect_film_in_r²SCAN": {"C_Q_MHz": -3.88, "η": 0.23}, "C_Q_MHz": {"r²SCAN": -5.99, "LAK": -6.18, "HSE06": -6.03}, "η": {"r²SCAN": 0.76, "LAK": 0.68, "HSE06": 0.78}}, {"nucleus": "¹¹⁵In of atom 17", "is": "a metal with a share of the trapped electrons", "neighbours": "O at 2.09, 2.16, 2.31 and 2.54 Å; nearest metal In at 2.83 Å", "from_the_defect_Å": 4.63, "in_the_perfect_film": "O at 2.05, 2.09, 2.11, 2.23 and 2.36 Å; nearest metal Ga at 3.10 Å", "moved_from_there_Å": 0.42, "s_electrons_gained_in_r²SCAN": 0.12, "in_the_perfect_film_in_r²SCAN": {"C_Q_MHz": 250, "η": 0.69}, "C_Q_MHz": {"r²SCAN": 276, "LAK": 283, "HSE06": 291}, "η": {"r²SCAN": 0.64, "LAK": 0.72, "HSE06": 0.66}}, {"nucleus": "¹¹⁵In of atom 1", "is": "a metal with a share of the trapped electrons", "neighbours": "O at 2.10, 2.10 and 2.10 Å; nearest metal In at 2.83 Å", "from_the_defect_Å": 2.84, "in_the_perfect_film": "O at 2.04, 2.07, 2.09, 2.09 and 2.32 Å; nearest metal Zn at 3.06 Å", "moved_from_there_Å": 0.41, "s_electrons_gained_in_r²SCAN": 0.11, "in_the_perfect_film_in_r²SCAN": {"C_Q_MHz": -53, "η": 0.43}, "C_Q_MHz": {"r²SCAN": -172, "LAK": -188, "HSE06": -183}, "η": {"r²SCAN": 0.86, "LAK": 0.76, "HSE06": 0.83}}], "other_atoms_within_4_Å": {"columns": "the atom (and its neighbours), its distance from the defect in Å, C_Q in MHz in the perfect film in r²SCAN, the same here in r²SCAN, LAK and HSE06, and η here in r²SCAN", "rows": ["O 80 (In2Ga) 1.74 2.66 3.65 3.32 3.88 0.68", "In 14 (5 O) 2.59 -310 381 378 401 0.19", "Ga 37 (5 O, was 4 O) 2.62 -16.6 17.2 17.1 17.6 0.61", "O 152 (InGa2) 2.65 4.54 5.47 5.14 5.70 0.34", "In 2 (6 O, was 5 O) 2.74 128 216 215 226 0.86", "Ga 43 (4 O, was 5 O) 2.77 -7.1 26.0 26.0 26.8 0.63", "O 147 (In2Zn, was In2GaZn) 2.78 5.65 4.50 4.01 4.79 0.66", "O 120 (In3Zn, was In2Ga) 2.79 4.26 -3.54 -3.36 -3.75 0.21", "O 74 (InGa2) 3.13 5.59 2.67 2.50 2.84 0.89", "Ga 58 (4 O, was 5 O) 3.14 -9.4 -15.7 -15.7 -16.3 0.40", "O 160 (Ga2Zn2) 3.15 3.45 3.35 3.25 3.45 0.55", "Ga 45 (4 O) 3.34 12.3 -11.7 -11.8 -12.2 0.90", "O 133 (In2GaZn) 3.36 -4.68 -4.84 -4.70 -4.99 0.56", "O 169 (InGa2) 3.36 6.57 5.21 4.94 5.34 0.41", "O 155 (Ga3, was Ga3Zn) 3.39 4.52 4.71 4.46 4.85 0.47", "O 97 (In2Ga, was In3Ga) 3.43 3.36 5.21 4.97 5.33 0.55", "Zn 66 (4 O, was 5 O) 3.64 -23.2 -25.7 -26.0 -26.7 0.72", "O 129 (In2Ga) 3.68 5.36 5.47 5.10 5.73 0.53"]}, "run_times": ["r²SCAN ground state, with core levels and field gradients, in VASP, 2 runs (174 to 175 atoms): 665 to 959 s each on 16 vCPUs (Intel Xeon).", "LAK ground state, with core levels and field gradients, in VASP (175 atoms): 724 s on 16 vCPUs (Intel Xeon).", "HSE06 ground state, with core levels and field gradients, in VASP (175 atoms): 3,923 s on 16 vCPUs (AMD EPYC)."]}